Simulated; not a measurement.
{"formula": "ScGeSe", "space_group": "P4/nmm", "property": "relaxed structure and formation energy", "method": {"name": "r²SCAN", "program": "dft", "known_error": "On compounds other than oxides and halides in our tests, it missed measured formation enthalpies by 0.06 eV per atom and volumes by 1.6% on average. Its competing phases and elements may have used any of our builds. Put on one zero, their energies agreed within 0.13 meV per atom in nine of ten, but about one magnetic run in fifty ended in another state."}, "notes": ["A learned potential took the relaxation's first steps, and DFT finished it. No distortion of lower symmetry was looked for, except any that an order of spins or orbitals brings, so the crystal may be unstable against one.", "The hull is built from a list of measured and predicted phases of these elements, in the same method. Most of those were relaxed by a learned potential and then loosely by DFT, which in a few left the potential's cell as it was.", "In our tests the cohesive energies of 22 transition metals missed by 0.4 eV per atom on average, and a compound carries its elements' errors in proportion.", "The states at the Fermi level are averaged over about 0.1 eV.", "The formation energy is relative to hcp Sc (ferromagnetic in r²SCAN, unlike the real metal; the moments lower that metal by about 40 meV per Sc atom), diamond Ge and trigonal Se.", "Our list of phases has no other structure of this formula, so none was compared."], "structure": {"origin_choice": 2, "cell": {"a": 3.699, "c": 8.605}, "sites": [["Sc", "2c", 0.25, 0.25, 0.2817], ["Ge", "2a", 0.75, 0.25, 0], ["Se", "2c", 0.25, 0.25, 0.6235]], "relaxed_in": "r²SCAN", "before_relaxation": {"source": "a calculated one from the Alexandria database", "space_group": "P4/nmm", "origin_choice": 2, "cell": {"a": 3.729, "c": 8.549}, "sites": [["Sc", "2c", 0.25, 0.25, 0.2808], ["Ge", "2a", 0.75, 0.25, 0], ["Se", "2c", 0.25, 0.25, 0.6237]]}}, "values": {"formation_energy_eV_per_atom": -1.171, "energy_above_hull_meV_per_atom": 140, "cohesive_energy_eV_per_atom": 4.65, "band_gap_eV": 0.0, "states_at_fermi_level_per_eV_per_atom": 0.35, "unenhanced_sommerfeld_coefficient_mJ_per_K2_per_mol_of_atoms": 0.83, "density_g_per_cm3": 5.55, "volume_Å3_per_atom": 19.62, "magnetic_order": "none", "dimensions_of_bonding": 3, "is_polar": false, "nearest_neighbours_Å": {"Ge–Ge": 2.62, "Sc–Se": 2.74}, "neighbours": {"Sc": "5 Se (4 at 2.74 and 1 at 2.94 Å), 4 Ge at 3.05 Å and 4 Sc at 3.70 Å", "Ge": "4 Ge at 2.62 Å and 4 Sc at 3.05 Å", "Se": "5 Sc (4 at 2.74 and 1 at 2.94 Å) [SeSc₅ square pyramid]"}, "lowest_mixture_of_other_formulas": [{"formula": "Sc5GeSe5", "space_group": "C2/m", "share_of_atoms": 0.733, "formation_energy_eV_per_atom": -1.789, "structure_is_from": "Alexandria"}, {"formula": "Ge", "share_of_atoms": 0.267}], "energy_above_that_mixture_meV_per_atom": 140}, "notes_on_the_results": {"notes": ["Through its 5 Se, Sc shares edges with 8 Sc, and corners with 4 Sc (Sc–Se–Sc 145°). That count leaves out Ge.", "No lower state came from starting with parallel spins."]}, "run_times": {"relaxation_and_ground_state": ["The learned potential PET-MAD, first guess at the structure, which DFT may not use (6 atoms): 10 s on 4 vCPUs (Intel Xeon).", "r²SCAN single point, 5 runs (6 atoms): from 8 s (256 k-points, light settings) to 12 s (256 k-points, spin-polarised, light settings) on 4 vCPUs (AMD EPYC), summing to 51 s.", "r²SCAN relaxation (6 atoms, 294 k-points, 6 steps): 12 s on 4 vCPUs (AMD EPYC).", "r²SCAN relaxation (6 atoms, 726 k-points, 4 steps): 7 s on 16 vCPUs (AMD EPYC).", "r²SCAN single point with band energies (6 atoms, 384 k-points, bands at 186 k-points): 14 s on 4 vCPUs (AMD EPYC).", "Together these used 7.7 vCPU-minutes."]}}